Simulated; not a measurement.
{"material": "amorphous Si₅₄Y₄₀B₆ oxide", "nominal_atomic_percent": {"B": 2.17, "O": 63.9, "Si": 19.49, "Y": 14.44}, "how_its_cells_were_made": "The learned potential PET-MAD-S 1.6 cooled 6 melts of about 97 atoms (starting temperature 3800 to 4500 K) at 110 to 120 K/ps, with its pressure corrected to DFT's, to 45% of their starting temperature, and then to 300 K in a few ps. VASP, in r²SCAN+rVV10 without spin, then relaxed each glass's atoms and volume at 0 K. Springs kept the hot anions from pairing. So fast a quench leaves more disorder than a real glass has, and the composition may really crystallise or unmix.", "cell": "Number 5 of 6. One cell's values scatter about the glass's.", "atoms_in_the_cell": {"B": 2, "O": 62, "Si": 19, "Y": 14}, "structure": {"method": "A learned potential's quench, last relaxed in r²SCAN+rVV10 by our DFT code.", "cubic_cell_side_angstrom": 10.961, "positions_angstrom": {"B": [[0.23, 0.63, 4.61], [0.6, 5.18, 5.83]], "O": [[6.54, 5.27, 1.3], [9.45, 9.74, 9.68], [2.89, 7.94, 8.62], [2.96, 8.47, 6.09], [0.69, 1.77, 7.85], [6.82, 7.93, 0.66], [0.83, 6.41, 3.21], [1.71, 8.72, 3.49], [1.39, 0.22, 5.14], [4.48, 8.46, 3.49], [1.0, 8.32, 0.21], [7.92, 5.46, 4.99], [4.85, 7.12, 7.08], [9.77, 8.32, 7.63], [9.46, 7.17, 0.21], [6.55, 3.33, 4.89], [5.83, 9.89, 5.13], [6.71, 9.47, 9.31], [8.34, 10.65, 0.91], [8.41, 9.62, 5.4], [8.41, 3.72, 0.44], [6.02, 6.41, 9.37], [5.16, 5.66, 4.71], [9.17, 2.68, 7.15], [3.84, 2.97, 2.36], [10.48, 1.61, 5.38], [1.58, 1.98, 10.4], [10.79, 5.62, 7.02], [7.61, 0.89, 4.67], [3.68, 4.41, 0.18], [9.9, 4.78, 2.34], [8.51, 2.63, 2.87], [4.02, 0.8, 0.71], [5.47, 0.71, 9.41], [1.79, 1.22, 1.95], [6.83, 0.16, 7.18], [10.9, 4.39, 5.01], [7.2, 8.04, 3.64], [9.02, 5.19, 8.98], [6.36, 10.3, 2.65], [3.7, 5.83, 2.27], [10.9, 7.83, 5.25], [6.19, 2.52, 1.31], [6.27, 4.89, 7.03], [9.78, 0.05, 7.38], [9.85, 8.2, 2.94], [4.21, 8.78, 0.11], [4.06, 0.72, 3.39], [0.64, 5.75, 0.65], [10.59, 0.23, 3.49], [0.46, 4.0, 9.09], [0.28, 6.64, 9.26], [6.28, 3.67, 10.0], [7.41, 7.22, 7.4], [1.81, 5.81, 5.8], [1.68, 4.14, 2.24], [2.98, 2.96, 8.54], [0.88, 9.65, 8.41], [4.58, 9.79, 7.76], [9.03, 1.4, 9.89], [10.63, 2.59, 1.17], [10.93, 0.14, 0.33]], "Si": [[6.11, 6.34, 7.76], [3.23, 4.38, 1.73], [10.32, 1.52, 7.01], [10.57, 5.28, 8.6], [1.47, 2.73, 8.91], [0.09, 7.07, 10.86], [6.39, 4.88, 5.34], [6.74, 3.84, 0.6], [0.53, 5.25, 2.16], [0.74, 1.49, 0.76], [3.9, 8.35, 7.43], [5.92, 10.52, 8.38], [5.94, 9.08, 3.68], [10.24, 9.74, 8.24], [0.33, 7.93, 3.68], [3.4, 1.4, 2.08], [9.37, 0.07, 10.7], [7.21, 10.65, 5.68], [9.34, 3.34, 1.72]], "Y": [[3.35, 6.66, 4.29], [8.01, 7.72, 9.52], [8.96, 3.34, 4.95], [3.02, 10.06, 4.51], [4.91, 6.7, 0.35], [1.05, 7.64, 7.19], [8.79, 10.24, 3.09], [8.09, 6.84, 1.98], [2.37, 9.48, 10.17], [8.72, 7.51, 5.69], [6.13, 1.85, 3.36], [8.19, 3.16, 9.05], [5.92, 10.11, 0.42], [4.36, 2.5, 10.12]]}}, "density": {"method": "The volume that VASP's r²SCAN+rVV10 gave after the learned potential's quench.", "known_error": "It was 4% from the measured density (root mean square) in 45 oxide glasses and dense films.", "g_per_cm3": 3.52}, "thermal_conductivity": {"method": "Calculated by the harmonic theory of Allen and Feldman, in r²SCAN+rVV10 without spin, by our plane-wave PAW DFT code. That relaxed the cell's atoms again at its volume, to 0.003 eV/Å, and found its force constants by perturbation theory, at 500 eV and Γ. They were interpolated to 4×4×4 wavevectors, with the long-ranged forces of the Born charges. A mode's diffusivity sums its couplings to the others by the heat flux, and we gave that sum's delta function a Gaussian's standard deviation of 1.3 meV, which is four spacings of the lower half of the modes. The modes have Bose–Einstein statistics, and the structure is frozen at every temperature. Anharmonicity, the long free paths of sound waves, any electrons' heat and a film's interfaces are left out.", "known_error": "It usually reads low, and it failed its check on films. For about 55 bulk oxide glasses at room temperature, it gave a median 0.8 of the measured value, and 0.65 to 1.1 for eight in ten. About a quarter of those were measured as diffusivities, which we multiplied by our own heat capacities. For 19 oxide and nitride films the median was 0.8 too, but that range was 0.5 to 1.6, and it predicted the changes between one laboratory's films no better than assuming none. In–Zn and In–Ga–Zn oxides read 0.45 to 0.75, and no oxide of Hf or Zr could be checked. Other temperatures are nearly unchecked, and the cold values can be much lower still, as Si₃N₄'s was at 100 K.", "at_300_k_w_per_m_k": 0.695, "along_x_y_and_z_at_300_k_w_per_m_k": [0.722, 0.669, 0.694], "by_temperature_w_per_m_k": {"100 K": 0.392, "150 K": 0.515, "200 K": 0.596, "250 K": 0.653, "300 K": 0.695, "400 K": 0.753, "500 K": 0.789, "600 K": 0.813}}, "dielectric_response": {"method": "Perturbation theory in r²SCAN+rVV10 by our DFT code, on a shifted 2×2×2 mesh, with the ions' part from the harmonic modes at Γ. One soft mode can dominate that part in a cell.", "known_error": "These weren't themselves checked against measurements. In 356 oxide cells both constants were a median 2% above those of a method in VASP, whose static constant erred by about 25% against measured oxides. That one was 1.6 to 1.8 times too high for five of nine films with much La or Zr, and only 0.4 to 0.6 of the four highest measured constants, those of Nb₂O₅, SrTa₂O₆, LaLuO₃ and a bismuth borate.", "electronic_dielectric_constant": 2.86, "static_dielectric_constant": 9.13, "mean_born_charges_e": {"B": 2.31, "O": -1.89, "Si": 3.22, "Y": 3.65}}, "run_times": ["r²SCAN+rVV10 relaxation, perturbation theory with a field and Allen–Feldman sums in our DFT code (97 atoms): 478 s on 16 vCPUs (AMD EPYC)."]}